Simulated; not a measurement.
{"formula": "Gd3MnAlS7", "space_group": "P6_3", "property": "relaxed structure and formation energy", "method": {"name": "r²SCAN", "program": "dft", "known_error": "On compounds other than oxides and halides in our tests, it missed measured formation enthalpies by 0.06 eV per atom and volumes by 1.6% on average. Its competing phases and elements may have used one too. Put on one zero, their energies agreed within 0.13 meV per atom in nine of ten, but about one magnetic run in fifty ended in another state."}, "notes": ["A learned potential took the relaxation's first steps, and DFT finished it. No distortion of lower symmetry was looked for, except any that an order of spins or orbitals brings, so the crystal may be unstable against one.", "The hull is built from a list of measured and predicted phases of these elements, in the same method. Most of those were relaxed by a learned potential and then loosely by DFT, which in a few left the potential's cell as it was.", "In our tests the cohesive energies of 22 transition metals missed by 0.4 eV per atom on average, and a compound carries its elements' errors in proportion.", "A label such as S1 counts that element's sites, in the structure's order.", "Our list of phases has no other structure of this formula, so none was compared.", "Its gap is called direct or indirect in the zone of the magnetic cell, which is twice as large as the crystal's primitive cell and folds its bands.", "r²SCAN can choose the wrong magnetic order, or give one to a crystal that really has none."], "caution": "Some of these results are doubtful; see the notes after them.", "values": {"formation_energy_eV_per_atom": -1.937, "energy_above_hull_meV_per_atom": 2, "cohesive_energy_eV_per_atom": 5.23, "band_gap_eV": 1.76, "gap_is_direct": false, "least_direct_gap_eV": 1.79, "density_g_per_cm3": 5.09, "volume_Å3_per_atom": 21.17, "magnetic_order": "antiferromagnetic", "kind_of_order_is_decided_in_this_method": true, "net_moment_μB_per_formula_unit": 0.0, "dimensions_of_bonding": 3, "is_polar": true, "nearest_neighbours_Å": {"Al–S": 2.23, "Mn–S": 2.5, "Gd–S": 2.78}, "neighbours": {"Gd": "7 S at 2.78 to 3.01 Å and 1 Mn at 3.42 Å [1 more S at 3.77 Å]", "Mn": "6 S (3 at 2.50 and 3 at 2.61 Å), 2 Mn at 3.08 Å and 3 Gd at 3.42 Å [MnS₆ octahedron, angles 85 to 92°]", "Al": "4 S (1 at 2.23 and 3 at 2.25 Å) [AlS₄ tetrahedron, angles 104 to 115°]", "S1": "1 Al at 2.23 Å and 3 Gd at 2.79 Å", "S2": "2 Mn at 2.50 and 2.61 Å and 3 Gd (1 at 2.82, 1 at 2.83 and 1 at 2.93 Å)", "S3": "1 Al at 2.25 Å and 3 Gd (1 at 2.78, 1 at 2.86 and 1 at 3.01 Å)"}, "shortest_distances_of_other_pairs_Å": {"Gd–Al": 3.58}, "lowest_mixture_of_other_formulas": [{"formula": "Gd3AlS6", "space_group": "Cmc2_1", "share_of_atoms": 0.833, "formation_energy_eV_per_atom": -2.103, "structure_is_by_analogy": true}, {"formula": "MnS", "space_group": "F-43m", "share_of_atoms": 0.167, "formation_energy_eV_per_atom": -1.12, "structure_is_from": "the Materials Project"}], "energy_above_that_mixture_meV_per_atom": 2}, "structure": {"cell": {"a": 9.764, "c": 6.155}, "sites": [["Gd", "6c", 0.1512, 0.3791, 0], ["Mn", "2a", 0, 0, 0.3169], ["Al", "2b", "1/3", "2/3", 0.423], ["S", "2b", "1/3", "2/3", 0.7856], ["S", "6c", 0.1016, 0.2407, 0.582], ["S", "6c", 0.0941, 0.5732, 0.27]], "relaxed_in": "r²SCAN", "before_relaxation": {"source": "a calculated one from the Materials Project", "space_group": "P6_3", "cell": {"a": 9.842, "c": 6.103}, "sites": [["Gd", "6c", 0.1426, 0.3775, 0], ["Mn", "2a", 0, 0, 0.2959], ["Al", "2b", "1/3", "2/3", 0.4236], ["S", "2b", "1/3", "2/3", 0.7905], ["S", "6c", 0.0957, 0.2418, 0.5675], ["S", "6c", 0.0967, 0.5791, 0.2665]]}}, "notes_on_the_results": {"notes": ["Through its 7 S, Gd shares a face with 1 Mn, edges with 4 Gd, 1 Mn and 1 Al, and corners with 6 Gd, 1 Mn and 2 Al. Through its 6 S, Mn shares faces with 3 Gd and 2 Mn, edges with 3 Gd, and corners with 3 Gd. Through its 4 S, Al shares edges with 3 Gd, and corners with 6 Gd.", "The formation energy is relative to ferromagnetic hcp Gd, antiferromagnetic δ-Mn (lower in r²SCAN than its usual form), fcc Al and orthorhombic S₈.", "The MnS in the mixture lies 45 meV per atom below its usual form, which is in space group Fm-3m (COD 9008675).", "The relaxed crystal is itself among the listed phases, one from the Materials Project, and the Materials Project or the COD lists a sample in its space group.", "Without a U, the gap in r²SCAN of a compound with moments on an open d shell can be several times too narrow."]}, "run_times": {"relaxation_and_ground_state": ["The learned potential PET-OMat, first guess at the structure, which DFT may not use (24 atoms): 16 s on 4 vCPUs (AMD EPYC).", "r²SCAN single point, 3 runs (24 atoms, 36 k-points, spin-polarised): from 38 s (light settings) to 58 s on 4 vCPUs (AMD EPYC), summing to 2.3 min.", "r²SCAN single point, 33 runs (spin-polarised): from 19 s (48 atoms, 18 k-points, light settings) to 2.3 min (24 atoms, 96 k-points) on 16 vCPUs, summing to 18 min.", "r²SCAN relaxation, 3 runs (spin-polarised): from 32 s (24 atoms, 36 k-points, 6 steps) to 69 s (24 atoms, 36 k-points, 5 steps) on 16 vCPUs (AMD EPYC), summing to 2.5 min.", "r²SCAN single point with band energies, 3 runs (48 atoms, 48 k-points, spin-polarised): from 3.1 min (bands at 39 k-points) to 4.2 min (bands at 33 k-points) on 16 vCPUs (AMD EPYC), summing to 11 min.", "Together these used 8.6 vCPU-hours."]}}